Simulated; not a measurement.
{"formula": "Cs3NaZn2Cl8", "space_group": "P-3m1", "property": "relaxed structure and formation energy", "method": {"name": "r²SCAN+rVV10", "program": "dft"}, "notes": ["A learned potential took the relaxation's first steps, and DFT finished it. No distortion of lower symmetry was looked for, except any that an order of spins or orbitals brings, so the crystal may be unstable against one.", "The hull is built from a list of measured and predicted phases of these elements, in the same method. Most of those were relaxed by a learned potential and then loosely by DFT, which in a few left the potential's cell as it was.", "A label such as Cs1 counts that element's sites, in the structure's order.", "The formation energy is relative to bcc Cs, bcc Na, hcp Zn and Cl₂ molecules.", "Our list of phases has no other structure of this formula, so none was compared.", "The gap of a halide in r²SCAN+rVV10 is typically 25 to 35% too narrow, by our tests."], "structure": {"cell": {"a": 7.221, "c": 9.43}, "sites": [["Cs", "1a", 0, 0, 0], ["Cs", "2d", "1/3", "2/3", 0.368], ["Na", "1b", 0, 0, 0.5], ["Zn", "2d", "1/3", "2/3", 0.7844], ["Cl", "2d", "1/3", "2/3", 0.0176], ["Cl", "6i", 0.1672, 0.8328, 0.6852]], "relaxed_in": "r²SCAN+rVV10", "before_relaxation": {"source": "a calculated one from the Alexandria database", "space_group": "P-3m1", "cell": {"a": 7.48, "c": 9.679}, "sites": [["Cs", "1a", 0, 0, 0], ["Cs", "2d", "1/3", "2/3", 0.3588], ["Na", "1b", 0, 0, 0.5], ["Zn", "2d", "1/3", "2/3", 0.7755], ["Cl", "2d", "1/3", "2/3", 0.0064], ["Cl", "6i", 0.1693, 0.8307, 0.6825]]}}, "values": {"formation_energy_eV_per_atom": -1.986, "energy_above_hull_meV_per_atom": 9, "cohesive_energy_eV_per_atom": 3.22, "band_gap_eV": 5.27, "gap_is_direct": true, "least_direct_gap_eV": 5.27, "density_g_per_cm3": 3.26, "volume_Å3_per_atom": 30.42, "magnetic_order": "none", "dimensions_of_bonding": 3, "is_polar": false, "nearest_neighbours_Å": {"Zn–Cl": 2.2, "Na–Cl": 2.72, "Cs–Cl": 3.3}, "neighbours": {"Cs1": "12 Cl (6 at 3.63 and 6 at 4.17 Å)", "Cs2": "10 Cl (1 at 3.30, 3 at 3.64 and 6 at 3.65 Å)", "Na": "6 Cl at 2.72 Å [NaCl₆ octahedron, angles 83 to 97°]", "Zn": "4 Cl (1 at 2.20 and 3 at 2.28 Å) [ZnCl₄ tetrahedron, angles 104 to 114°]", "Cl1": "1 Zn at 2.20 Å and 4 Cs (1 at 3.30 and 3 at 4.17 Å)", "Cl2": "1 Zn at 2.28 Å, 1 Na at 2.72 Å and 4 Cs (1 at 3.63, 1 at 3.64 and 2 at 3.65 Å)"}, "shortest_distances_of_other_pairs_Å": {"Cs–Zn": 3.93}, "lowest_mixture_of_other_formulas": [{"formula": "Cs2ZnCl4", "space_group": "Pnma", "share_of_atoms": 0.5, "formation_energy_eV_per_atom": -2.043, "structure_is_from": "the Materials Project"}, {"formula": "CsZnCl3", "space_group": "Pnma", "share_of_atoms": 0.357, "formation_energy_eV_per_atom": -1.867, "structure_is_from": "our own calculations"}, {"formula": "NaCl", "space_group": "Fm-3m", "share_of_atoms": 0.143, "formation_energy_eV_per_atom": -2.147, "structure_is_from": "the Materials Project"}], "energy_above_that_mixture_meV_per_atom": 9}, "notes_on_the_results": {"notes": ["Through its 6 Cl, Na shares corners with 6 Zn. Through its 4 Cl, Zn shares corners with 3 Na. That count leaves out Cs.", "No moments survive from a start with parallel spins.", "The band gap is direct, at Γ."], "on_the_method": {"known_error": "On compounds with a large volume per atom in our tests, it missed measured formation enthalpies by 0.06 eV per atom and volumes by 1.7% on average. Its competing phases and elements may have used any of our builds. Put on one zero, their energies agreed within 0.13 meV per atom in nine of ten, but about one magnetic run in fifty ended in another state."}}, "run_times": {"relaxation_and_ground_state": ["The learned potential PET-MAD, first guess at the structure, which DFT may not use (14 atoms): 15 s on 4 vCPUs (AMD EPYC).", "r²SCAN+rVV10 single point, 2 runs (14 atoms): 21 s (36 k-points, spin-polarised) and 22 s (100 k-points) on 4 vCPUs (Intel Xeon).", "r²SCAN+rVV10 relaxation (14 atoms, 36 k-points, 5 steps): 10 s on 16 vCPUs (Intel Xeon).", "r²SCAN+rVV10 single point with band energies (14 atoms, 36 k-points, bands at 24 k-points): 15 s on 16 vCPUs (Intel Xeon).", "r²SCAN+rVV10 single point with band energies (14 atoms, 36 k-points, bands at 3 k-points): 12 s on 4 vCPUs (Intel Xeon).", "Together these used 11 vCPU-minutes."]}}